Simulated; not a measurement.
{"formula": "Ba2(NO3)(OH)3", "space_group": "P-62m", "property": "Pockels effect", "method": {"name": "r²SCAN perturbation theory for χ⁽²⁾, the Raman tensors, the Born charges and the vibrations at Γ, in a clamped cell at 0 K and at low optical frequency", "program": "The DFT code, with our own scripts for combining those by Veithen, Gonze and Ghosez's formula", "known_error": "In our tests on ten bulk crystals with gaps over 1.5 eV in r²SCAN, a main entry was typically 16% from the measured one and 0.6 to 1.3 times it, but three or four times off against films of AlN and GaN, and other entries were rougher."}, "notes": ["r is in Voigt's notation, with x along a and z along c. Symmetry gives the entries that aren't listed, and all change sign in the inverted crystal.", "Each largest value is over all polarisations of the light and directions of the field. The field's sense, which isn't given, is the one that makes r positive, and its parts' signs follow that.", "A field E changes the refractive index n by −n³rE/2.", "The groups that contain hydrogen are held in one orientation here. In a real crystal such groups often turn or are disordered, which can average their share of the effect away.", "The remaining notes are on the crystal's structure and ground state.", "The gap in r²SCAN is typically 20 to 30% too narrow, by our tests."], "values": {"largest_r_pm_per_V": 0.43, "largest_n3r_pm_per_V": 2.03, "largest_n3r_over_the_permittivity_along_the_field_pm_per_V": 0.26, "of_the_largest_r": {"light_polarised": "along a", "field": "along a", "electrons_part_pm_per_V": 0.08, "ions_part_pm_per_V": 0.35, "clamped_permittivity_along_the_field": 7.86, "vibrations_that_give_most": [{"frequency_cm-1": 219, "part_pm_per_V": 0.58, "kinetic_energy": "88% on O"}, {"frequency_cm-1": 128, "part_pm_per_V": -0.26, "kinetic_energy": "60% on Ba and 31% on O"}, {"frequency_cm-1": 1398, "part_pm_per_V": 0.16, "kinetic_energy": "71% on N and 29% on O"}]}, "r_pm_per_V": {"r11": -0.43}, "electrons_parts_pm_per_V": {"r11": -0.08}, "ions_parts_pm_per_V": {"r11": -0.35}, "refractive_indices_for_light_polarised": {"across c": 1.673, "along c": 1.626}}, "structure": {"cell": {"a": 6.94, "c": 3.809}, "sites": [["Ba", "2c", "1/3", "2/3", 0], ["N", "1a", 0, 0, 0], ["H", "3g", 0.3092, 0, 0.5], ["O", "3f", 0.8194, 0, 0], ["O", "3g", 0.4484, 0, 0.5]], "relaxed_in": "r²SCAN", "starting_structure": "a measured one from the Crystallography Open Database"}, "ground_state": {"method": "r²SCAN", "program": "dft", "energy_above_hull_meV_per_atom": 0, "magnetic_order": "none"}, "notes_on_the_results": {"notes": ["The electrons' response keeps r²SCAN's own gap, which is about 3.2 eV on its k-mesh, though a mesh can miss the band edges. The cell is clamped, as above its acoustic resonances, so the part that a piezoelectric strain adds is left out.", "The product n³r is largest for about the same light and field as r.", "The ratio of n³r to the clamped permittivity along the field is largest for about the same light and field as r."]}, "run_times": {"this_property": ["r²SCAN DFPT Raman tensors and χ⁽²⁾ with their ground state (12 atoms, 36 k-points, 54-point k-mesh for the density and further k-points of its own for the field's response): 29 s on 16 vCPUs (Intel Xeon).", "r²SCAN DFPT Γ-point phonons, permittivity and Born charges with their ground state (12 atoms, 96 k-points, further k-points of its own for the field's response): 19 s on 16 vCPUs (AMD EPYC).", "Together these used 13 vCPU-minutes."]}}